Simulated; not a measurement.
{"property": "segregation of a dopant, solute or vacancy to a planar fault", "host": "Ag", "host_structure": "fcc", "fault": "intrinsic stacking fault on (1 1 1)", "guest": "Co on a site of Ag", "series": ["Guests on sites of Ag at the intrinsic stacking fault on (1 1 1) in fcc Ag"], "definition": "A segregation energy is that of the cell with the guest at a site, less that with it at the reference, 13.0 Å from the fault's middle. A negative one means that the fault binds the guest.", "method": "r²SCAN, with plane waves and PAW, in a fixed periodic cell of 132 sites, in which the faults lie 26 Å apart and the guest 10.1 Å from its images. The learned potential PET-MAD, which knows no charge, relaxed 15 starts, with the guest or its neighbours pushed off each site. r²SCAN relaxed every atom, from each ideal site, keeping each start's symmetry. The plane waves faded out smoothly about a cutoff of 510 eV, with Gaussian smearing of 0.2 eV, and energies are taken to zero width. It was relaxed on 4×4×1 k-points, and its energy is on 6×6×2. The DFT code's search for lower electronic states ran on each final structure, on the coarser mesh, and included magnetic ones. PBEsol and RPBE repeated the main sites as single points on r²SCAN's structures, at 390 and 390 eV. The structures were scaled by 0.988 for PBEsol and 1.026 for RPBE, which brings the pure host to that functional's own volume. There is no spin–orbit coupling, and no vibration or temperature. Neighbours are listed out to 3.54 Å, or to 1.22 times the nearest one's distance if that is more.", "known_errors": "No segregation energy has been checked directly. The changes that they imply in an intrinsic fault's energy missed their check against four measured alloys of Cu and Ag, with 5 to 10% of solute: all fell, as measured, but the median error was 75% (8 mJ/m²), and the three of Cu fell too far. Wider or longer cells, or denser k-meshes, moved the energies of ten substitutional solutes in nonmagnetic elemental metals by 0.005 eV (5%) on average, and at most by 0.02. Larger cells weren't tried in compounds. A search with three times the starts and no symmetry changed one of 13 cases drawn at random, none of them an interstitial, by over 0.01 eV. That was Ni in TiN, by 0.06, which can leave its site in several directions. A metal's expansion is an estimate, corrected by the finer mesh's stress and a guessed stiffness, and can differ by 0.05 Å from its relaxed structure's.", "segregation_energy_on_the_site_nearest_the_fault's_middle_eV": {"r2SCAN": 0.081, "PBEsol": 0.062, "RPBE": 0.065}, "agreement": "The methods agree on the sign. They span 0.019, or 27% of their mean size.", "lowest_site_near_the_fault": {"height_ang": -5.93, "segregation_energy_eV": {"r2SCAN": 0.001, "PBEsol": 0.001, "RPBE": 0.001}}, "sites": [{"height_ang": -1.19, "segregation_energy_eV": {"r2SCAN": 0.081, "PBEsol": 0.062, "RPBE": 0.065}, "r2SCAN": {"without_the_guest": {"stacking": "hexagonal", "neighbours_ang": "9 Ag at 2.904, 3 Ag at 2.910", "bader_charge_e": 0.0}, "neighbours_ang": "3 Ag at 2.840, 6 Ag at 2.863, 3 Ag at 2.897", "move_off_the_site_ang": 0.04, "bader_charge_e": 0.31, "moment_muB": 2.0, "segregation_on_the_coarser_mesh_eV": 0.077}}, {"height_ang": -3.56, "segregation_energy_eV": {"r2SCAN": 0.005, "PBEsol": 0.015, "RPBE": 0.006}, "r2SCAN": {"without_the_guest": {"stacking": "cubic", "neighbours_ang": "12 Ag at 2.904", "bader_charge_e": 0.0}, "neighbours_ang": "6 Ag at 2.860, 6 Ag at 2.865", "move_off_the_site_ang": 0.0, "bader_charge_e": 0.32, "moment_muB": 2.02, "segregation_on_the_coarser_mesh_eV": 0.005}}, {"height_ang": -5.93, "segregation_energy_eV": {"r2SCAN": 0.001, "PBEsol": 0.001, "RPBE": 0.001}, "r2SCAN": {"without_the_guest": {"stacking": "cubic", "neighbours_ang": "12 Ag at 2.903", "bader_charge_e": 0.0}, "neighbours_ang": "6 Ag at 2.858, 6 Ag at 2.866", "move_off_the_site_ang": 0.0, "bader_charge_e": 0.32, "moment_muB": 2.02, "segregation_on_the_coarser_mesh_eV": 0.0}}, {"height_ang": -10.67, "segregation_energy_eV": {"r2SCAN": 0.0}, "r2SCAN": {"without_the_guest": {"stacking": "cubic", "neighbours_ang": "12 Ag at 2.903", "bader_charge_e": 0.0}, "neighbours_ang": "6 Ag at 2.857, 6 Ag at 2.866", "move_off_the_site_ang": 0.0, "bader_charge_e": 0.32, "moment_muB": 2.02, "segregation_on_the_coarser_mesh_eV": 0.0}}, {"height_ang": 13.04, "role": "the reference", "stands_at_eV": 0.0, "r2SCAN": {"without_the_guest": {"stacking": "cubic", "neighbours_ang": "12 Ag at 2.903", "bader_charge_e": 0.0}, "neighbours_ang": "6 Ag at 2.857, 6 Ag at 2.866", "move_off_the_site_ang": 0.0, "bader_charge_e": 0.32, "moment_muB": 2.02}}], "change_in_the_fault's_energy_for_each_percent_of_those_sites_mJ_per_m2": {"about": "It's an estimate for dilute guests spread at random, with no segregation. One part sums the energies on the 6 atomic planes of Ag nearest the fault, and is uncertain by about 0.7, from the reference alone. The other is from the fault's own stress, as each per cent changes the lattice by −0.085%, taken as alike along all axes.", "r2SCAN": 3.6, "its_parts": {"from_the_sites": 3.9, "from_the_lattice": -0.2}}, "relaxation_volume_at_the_reference_from_the_cell's_pressure_r2SCAN_ang3": -4.4, "clean_fault_r2SCAN": {"energy_mJ_per_m2": 18.7, "expansion_along_the_normal_ang": 0.02, "volume_for_each_site_ang3": 17.3}, "perfect_crystal_r2SCAN": {"space_group": "Fm-3m (225)", "unstrained_cell_to_which_the_indices_refer": {"a_ang": 4.105, "b_ang": 4.105, "c_ang": 4.105, "alpha": 90.0, "beta": 90.0, "gamma": 90.0}, "bulk_modulus_at_fixed_shape_and_sites_GPa": 103}, "structures_r2SCAN": {"about": "The atoms are those nearest the guest, in Å from it, with z along the fault's normal.", "cell_ang": [[8.708, -5.028, 0.0], [0.0, 10.055, 0.0], [0.0, 0.0, 26.087]], "at_a_height_of_-1.19_ang": ["Co 0.000 0.000 0.000", "Ag 1.434 0.828 2.308", "Ag 0.000 -1.655 2.308", "Ag -1.434 0.828 2.308", "Ag 1.428 2.481 -0.039", "Ag 2.862 -0.004 -0.039", "Ag -1.435 -2.477 -0.039", "Ag 1.435 -2.477 -0.039", "Ag -2.862 -0.004 -0.039", "Ag -1.428 2.481 -0.039", "Ag 1.430 0.826 -2.381", "Ag 0.000 -1.651 -2.381", "Ag -1.430 0.826 -2.381", "Ag -2.908 -1.679 2.336", "Ag 2.908 -1.679 2.336", "Ag 0.000 3.358 2.336", "Ag -2.910 -1.680 -2.412", "Ag 2.910 -1.680 -2.412", "Ag 0.000 3.360 -2.412", "Ag 0.000 0.000 4.706", "Ag 2.897 3.349 2.333", "Ag 4.349 0.835 2.333", "Ag -1.452 -4.184 2.333", "Ag 1.452 -4.184 2.333", "Ag -4.349 0.835 2.333", "Ag -2.897 3.349 2.333", "Ag 4.350 2.512 -0.039", "Ag 0.000 -5.023 -0.039", "Ag -4.350 2.512 -0.039", "Ag 2.894 3.347 -2.403"], "at_the_reference": ["Co 0.000 0.000 0.000", "Ag 1.431 0.826 -2.331", "Ag -1.431 -0.826 2.331", "Ag 1.431 -0.826 2.331", "Ag 0.000 -1.652 -2.331", "Ag 0.000 1.652 2.331", "Ag -1.431 0.826 -2.331", "Ag 1.433 2.482 0.000", "Ag 2.866 0.000 0.000", "Ag -1.433 -2.482 0.000", "Ag 1.433 -2.482 0.000", "Ag -2.866 0.000 0.000", "Ag -1.433 2.482 0.000", "Ag 2.907 1.679 2.366", "Ag -2.907 -1.679 -2.366", "Ag 0.000 -3.357 2.366", "Ag 2.907 -1.679 -2.366", "Ag -2.907 1.679 2.366", "Ag 0.000 3.357 -2.366", "Ag 1.451 0.838 4.725", "Ag -1.451 -0.838 -4.725", "Ag 0.000 -1.675 4.725", "Ag 1.451 -0.838 -4.725", "Ag -1.451 0.838 4.725", "Ag 0.000 1.675 -4.725", "Ag -4.348 -0.834 2.363", "Ag 2.896 3.349 -2.363", "Ag -2.896 -3.349 2.363", "Ag 4.348 0.834 -2.363", "Ag -1.452 -4.183 -2.363"]}, "run_times": ["r²SCAN relaxation of the perfect crystal, in the DFT code (1 atoms): 11 s on 8 vCPUs (AMD EPYC).", "r²SCAN relaxation of a fault, with single points of it and of the perfect crystal, in the DFT code (11 atoms): 228 s on 16 vCPUs (AMD EPYC).", "a search of a guest's sites and forms on the learned potential PET-MAD (132 atoms): 62 s on 16 vCPUs (AMD EPYC).", "r²SCAN runs of the wide cell without a guest, in the DFT code, 2 runs (132 atoms): 74 to 190 s each on 16 vCPUs (AMD EPYC, Intel Xeon).", "r²SCAN relaxation and single point of a guest at one site, in the DFT code, 5 runs (132 atoms): 1,851 to 5,252 s each on 16 vCPUs (AMD EPYC 9755, Intel Xeon, Intel Xeon 6975P-C).", "PBEsol search for the perfect crystal's volume, in the DFT code (1 atoms): 5 s on 8 vCPUs (AMD EPYC).", "PBEsol single points on r²SCAN's structures, in the DFT code, 4 runs (132 atoms): 349 to 740 s each on 16 vCPUs (AMD EPYC, Intel Xeon, Intel Xeon 6975P-C).", "RPBE search for the perfect crystal's volume, in the DFT code (1 atoms): 6 s on 8 vCPUs (AMD EPYC).", "RPBE single points on r²SCAN's structures, in the DFT code, 4 runs (132 atoms): 590 to 1,469 s each on 16 vCPUs (AMD EPYC, AMD EPYC 9755, Intel Xeon Platinum 8488C)."]}